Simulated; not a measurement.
{"formula": "Pr5Si2O8(SeO3)3F", "space_group": "P-1", "property": "point defect", "of": {"defect": "O vacancy", "site": ["O", "2i", 0.3542, 0.6904, 0.3185]}, "method": {"name": "HSE06 supercell at one k-point, with the atoms held where r²SCAN left them after a search in PBEsol, and corrected for its size", "program": "VASP 6.6.1, with our DFT code for the band gap and the permittivities, and pydefect 0.10.1 for the correction", "known_error": "Seven anion vacancies' levels were 0.5 eV from measured ones on average."}, "notes": ["The remaining notes are on the crystal's structure and ground state.", "Pr is calculated as trivalent, with its 4f electrons held in the core, so their moment and levels are left out. Its PAW file is pslibrary's, regenerated with an added f projector that was set by agreement with VASP.", "Pr's filled 4f level can really lie above the anions' bands, and narrow the gap greatly.", "The gap in r²SCAN is usually too narrow, unless a real 4f level lies inside it."], "caution": "Some of these results are doubtful; see the notes after them.", "structure": {"cell": {"a": 7.059, "b": 9.865, "c": 12.927, "alpha": 70.55, "beta": 76.87, "gamma": 69.47}, "sites": [["Pr", "2i", 0.0951, 0.1365, 0.3961], ["Pr", "2i", 0.298, 0.9738, 0.7365], ["Pr", "2i", 0.2983, 0.4185, 0.6228], ["Pr", "2i", 0.3107, 0.9197, 0.1441], ["Pr", "2i", 0.3524, 0.4701, 0.2605], ["Si", "2i", 0.1183, 0.7229, 0.3832], ["Si", "2i", 0.4779, 0.7941, 0.5287], ["Se", "2i", 0.0836, 0.6273, 0.8386], ["Se", "2i", 0.0869, 0.226, 0.8924], ["Se", "2i", 0.464, 0.2932, 0.0264], ["O", "2i", 0.0214, 0.9053, 0.3448], ["O", "2i", 0.0227, 0.0852, 0.8733], ["O", "2i", 0.0296, 0.6277, 0.3326], ["O", "2i", 0.0896, 0.6615, 0.5178], ["O", "2i", 0.0944, 0.8019, 0.7617], ["O", "2i", 0.0961, 0.3772, 0.2289], ["O", "2i", 0.143, 0.1614, 0.0221], ["O", "2i", 0.2456, 0.905, 0.526], ["O", "2i", 0.293, 0.5151, 0.78], ["O", "2i", 0.3224, 0.1947, 0.8112], ["O", "2i", 0.3542, 0.6904, 0.3185], ["O", "2i", 0.3626, 0.6732, 0.0881], ["O", "2i", 0.3778, 0.1703, 0.587], ["O", "2i", 0.4284, 0.1968, 0.3692], ["O", "2i", 0.4388, 0.692, 0.8711], ["O", "2i", 0.4537, 0.8987, 0.9499], ["O", "2i", 0.4916, 0.3879, 0.4418], ["F", "2i", 0.3468, 0.0482, 0.2565]], "relaxed_in": "r²SCAN", "starting_structure": "a calculated one from the Materials Project"}, "values": {"host_band_gap_eV": 5.58, "stable_charges": [2, 0], "further_charges_may_be_stable": true, "transition_levels": [{"charges": "+2/0", "above_valence_band_eV": 3.51, "below_conduction_band_eV": 2.07}]}, "ground_state": {"method": "r²SCAN", "program": "our DFT code", "energy_above_hull_meV_per_atom": 0, "magnetic_order_without_4f_moments": "none"}, "notes_on_the_results": {"notes": ["Charges from +2 to 0 were calculated, in a supercell of 112 atoms whose images lie 9.9 Å apart. There, at one mean-value k-point, away from Γ, VASP relaxed eight defect structures with PBEsol, and then, with r²SCAN, the best at each charge that the defect held. A relaxation stops, often at its first step in the second functional, once it is predicted to gain under 4 meV more in the first or 8 meV in the second, and that gain is counted. One that runs out of steps may have up to 50 meV left. The size correction (after Kumagai and Oba) uses a static permittivity of 10.9 to 17.3 by axis. Of two sites it is on the one that is lowest at a charge of +2, by 0.05 eV in PBEsol. Its other charges were started only there, and on another site its levels may differ. Of the 17 sites that O has, only three were calculated.", "VASP then ran HSE06 on three of the defect's structures and on the perfect cell, with the atoms held. Those are the states that were stable in r²SCAN or might become so, and the hybrid hasn't tested any other charge. The valence-band top is the perfect cell's highest level, moved by r²SCAN's step from its k-point to the true top, and the gap of 5.6 eV is HSE06's by our DFT code. The 4f electrons of Pr are held in the core, so any band edge, level or trapping that they would bring is left out.", "As the Fermi level rises through the gap, the defect's charge goes from +2 to 0. (+2/0) lies 3.51 eV above the valence-band top and 2.07 eV below the conduction-band bottom. It takes more than one electron at once (negative U), and there the charge +1 lies 0.46 eV higher. No negative state was found to be stable in the gap.", "Counting from the valence-band top, the study from r²SCAN's energies, in the same gap, has (+2/0) at 3.54 eV.", "At a charge of +2, its nearest Si (at first 1.66 Å away) moves about 0.9 Å outwards. At a charge of 0, its nearest Si (at first 1.66 Å away) moves about 0.85 Å outwards.", "At a charge of +1, HSE06 leaves a force of 0.7 eV/Å, net of any in the perfect cell, on an atom of a localised state that misses being stable by 0.46 eV, so that state might gain up to some tenths of an eV by relaxing.", "It didn't settle on every site, so a lower one may have been missed. No run was made at a negative charge, since the search stops where PBEsol shows no level of the defect's own for more electrons, so such a state isn't ruled out.", "The study in r²SCAN has these doubts, which the hybrid hasn't tested. With the Fermi level at the conduction-band bottom, F on O's site and a distant vacancy of F together cost 6.5 eV less, so there this vacancy may turn into such a pair.", "HSE06 often makes so wide a gap too narrow, by a few tenths of an eV or, in the widest, by over 2 eV, so levels may lie further from one edge or both than is given, and one just inside the true gap may be missed."]}, "run_times": {"this_property": ["Our DFT code, r²SCAN single point (56 atoms, 18 k-points): 17 s on 16 vCPUs (AMD EPYC).", "Our DFT code, HSE06 single point with band energies (56 atoms, 8 k-points, bands at 5 k-points): 8.6 min on 32 vCPUs (AMD EPYC).", "Our DFT code, r²SCAN single point with band energies (56 atoms, 24 k-points, bands at 4 k-points): 16 s on 16 vCPUs (AMD EPYC).", "Our DFT code, r²SCAN DFPT Γ-point phonons, permittivity and Born charges with their ground state (56 atoms, 18 k-points, 32-point k-mesh for the field's response in a reduced basis): 3.9 h on 16 vCPUs (AMD EPYC).", "pydefect, finite-size charge corrections, 9 runs: 2 to 4 s each on 4 vCPUs, summing to 21 s.", "Its runs, timed or not, include those on the perfect crystal, and the semilocal search for the defect's structures."]}}